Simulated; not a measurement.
{"formula": "Mg2Pd3As2", "space_group": "C2/m", "property": "Bader charges", "method": {"name": "r²SCAN, with Bader's analysis of the density", "program": "our DFT code", "known_error": "In our tests on over 100 crystals, our DFT code's and VASP's mean charges of an element differed by 0.01 e in the median, and by about 0.3 e at most, in perchlorates, where our DFT code's match a calculation with all the electrons."}, "notes": ["Sites are numbered by element in the order of the structure's list, and are given only where an element's atoms differ by 0.05 e or more.", "A Bader charge is not an oxidation state: in a salt it's usually smaller, and in an alloy it also counts how the atoms share the space.", "Our own script averages the atoms' charges, and gives any maximum of the density on a bond between two like atoms of a non-metal or metalloid to those atoms.", "Electrons between the atoms, as in an electride, count as an atom's unless the density has a maximum there."], "values": {"mean_charges_e": {"Mg": 1.62, "Pd": -0.66, "As": -0.64}, "charges_of_unlike_sites_e": {"Pd1": -0.47, "Pd2": -0.75}, "mean_basin_volumes_Å3": {"Mg": 6.1, "Pd": 20.6, "As": 22.4}}, "structure": {"cell": {"a": 10.306, "b": 3.747, "c": 6.651, "beta": 112.51}, "sites": [["Mg", "4i", 0.403, 0, 0.2556], ["Pd", "2a", 0, 0, 0], ["Pd", "4i", 0.1269, 0, 0.4525], ["As", "4i", 0.331, 0, 0.8036]], "relaxed_in": "r²SCAN", "starting_structure": "a calculated one from the Alexandria database"}, "ground_state": {"method": "r²SCAN", "program": "our DFT code", "energy_above_hull_meV_per_atom": 55, "magnetic_order": "none"}, "run_times": {"this_property": ["Our DFT code, r²SCAN single point with Bader charges (7 atoms, 800 k-points): 13 s on 16 vCPUs (AMD EPYC)."]}}